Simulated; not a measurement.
{"formula": "Cs3MnF7", "space_group": "P4/mbm", "property": "infrared spectrum", "method": {"name": "r²SCAN+U (U = 1.7 eV on Mn), from the harmonic vibrations at Γ and the Born charges, with those charges from Berry phases, and with the electronic permittivity in HSE06", "program": "dft", "known_error": "In our tests of r²SCAN on 200 measured infrared and Raman lines of 41 crystals, half of the frequencies were within 1.6% and nine in ten within 7%, soft ones worst, but no intensity was compared with a measurement; none of those tests was on a magnet."}, "notes": ["In our tests HSE06's electronic permittivity was 5% below the measured one in MnO, and 7 to 25% below PBEsol+U's in four oxides.", "By symmetry, the optical modes are 4A1g + 3B1g + 4B2g + 5Eg, seen in Raman spectra alone; 6A2u + 12Eu, seen in infrared spectra alone; and 3A1u + 3A2g + 5B1u + B2u, seen in neither.", "Only a few kinds of bond are examined in naming a mode's motion, so it may also stretch others.", "The lines are at their harmonic, transverse frequencies. Stability away from Γ wasn't calculated. Intensities are areas, averaged over directions and for a mole of the formula as it's written. A relative one has the largest as 100, and is null where symmetry forbids the line. Brackets give the direction of the field that is absorbed. Only the main shares of the kinetic energy are given.", "The remaining notes are on the crystal's structure and ground state.", "In our tests on five chlorides and bromides, the gap in r²SCAN with a U was up to 1.5 eV too narrow. We have tested no fluoride, whose gap may be several eV too narrow.", "r²SCAN+U can choose the wrong magnetic order, or give one to a crystal that really has none."], "caution": "The crystal's structure or ground state is in some doubt; see the notes after the results.", "structure": {"cell": {"a": 8.337, "c": 6.24}, "sites": [["Cs", "2a", 0, 0, 0], ["Cs", "4h", 0.1914, 0.6914, 0.5], ["Mn", "2d", 0, 0.5, 0], ["F", "2b", 0, 0, 0.5], ["F", "4g", 0.1537, 0.6537, 0], ["F", "8k", 0.3919, 0.8919, 0.2072]], "relaxed_in": "r²SCAN+U (U = 1.7 eV on Mn)", "starting_structure": "a measured one from the Crystallography Open Database"}, "values": {"infrared_active_lines": 18, "strongest_line_cm-1": 604, "its_intensity_km_per_mol": 1083, "total_intensity_km_per_mol": 2339, "highest_polar_longitudinal_frequency_cm-1": 659, "lines": [{"frequency_cm-1": 42, "symmetry": "Eu (⊥ c)", "relative_intensity": 1, "raman_active": false, "kinetic_energy": "Cs 82%"}, {"frequency_cm-1": 44, "symmetry": "B1g", "relative_intensity": null, "raman_active": true, "kinetic_energy": "Cs 94%"}, {"frequency_cm-1": 47, "symmetry": "A1u", "relative_intensity": null, "raman_active": false, "kinetic_energy": "Cs 100%"}, {"frequency_cm-1": 50, "symmetry": "Eu (⊥ c)", "relative_intensity": 0, "raman_active": false, "kinetic_energy": "Cs 96%"}, {"frequency_cm-1": 53, "symmetry": "A2u (∥ c)", "relative_intensity": 2, "raman_active": false, "kinetic_energy": "Cs 85%"}, {"frequency_cm-1": 58, "symmetry": "B1u", "relative_intensity": null, "raman_active": false, "kinetic_energy": "Cs 77%, F 16%"}, {"frequency_cm-1": 61, "symmetry": "Eu (⊥ c)", "relative_intensity": 1, "raman_active": false, "kinetic_energy": "Cs 82%"}, {"frequency_cm-1": 67, "symmetry": "A1g", "relative_intensity": null, "raman_active": true, "kinetic_energy": "Cs 100%"}, {"frequency_cm-1": 67, "symmetry": "Eg", "relative_intensity": null, "raman_active": true, "kinetic_energy": "Cs 80%, F 20%"}, {"frequency_cm-1": 69, "symmetry": "A2g", "relative_intensity": null, "raman_active": false, "kinetic_energy": "F 77%, Cs 23%", "motion": "turns MnF₆ groups"}, {"frequency_cm-1": 78, "symmetry": "B1g", "relative_intensity": null, "raman_active": true, "kinetic_energy": "F 94%", "motion": "turns MnF₆ groups"}, {"frequency_cm-1": 79, "symmetry": "Eg", "relative_intensity": null, "raman_active": true, "kinetic_energy": "F 89%", "motion": "turns MnF₆ groups"}, {"frequency_cm-1": 83, "symmetry": "Eu (⊥ c)", "relative_intensity": 2, "raman_active": false, "kinetic_energy": "F 47%, Cs 30%, Mn 23%", "motion": "shifts MnF₆ groups"}, {"frequency_cm-1": 84, "symmetry": "A2g", "relative_intensity": null, "raman_active": false, "kinetic_energy": "Cs 77%, F 23%"}, {"frequency_cm-1": 86, "symmetry": "A2u (∥ c)", "relative_intensity": 5, "raman_active": false, "kinetic_energy": "F 98%"}, {"frequency_cm-1": 88, "symmetry": "Eg", "relative_intensity": null, "raman_active": true, "kinetic_energy": "F 91%", "motion": "turns MnF₆ groups"}, {"frequency_cm-1": 89, "symmetry": "A1u", "relative_intensity": null, "raman_active": false, "kinetic_energy": "F 100%"}, {"frequency_cm-1": 89, "symmetry": "B2g", "relative_intensity": null, "raman_active": true, "kinetic_energy": "Cs 100%"}, {"frequency_cm-1": 93, "symmetry": "Eu (⊥ c)", "relative_intensity": 9, "raman_active": false, "kinetic_energy": "F 45%, Cs 35%, Mn 20%", "motion": "shifts MnF₆ groups"}, {"frequency_cm-1": 96, "symmetry": "B1u", "relative_intensity": null, "raman_active": false, "kinetic_energy": "F 53%, Mn 24%, Cs 23%", "motion": "shifts MnF₆ groups"}, {"frequency_cm-1": 107, "symmetry": "A2u (∥ c)", "relative_intensity": 11, "raman_active": false, "kinetic_energy": "Cs 46%, F 40%"}, {"frequency_cm-1": 126, "symmetry": "Eu (⊥ c)", "relative_intensity": 18, "raman_active": false, "kinetic_energy": "F 95%"}, {"frequency_cm-1": 166, "symmetry": "Eu (⊥ c)", "relative_intensity": 2, "raman_active": false, "kinetic_energy": "F 97%"}, {"frequency_cm-1": 213, "symmetry": "B2u", "relative_intensity": null, "raman_active": false, "kinetic_energy": "F 100%", "motion": "bends MnF₆ groups"}, {"frequency_cm-1": 214, "symmetry": "A1u", "relative_intensity": null, "raman_active": false, "kinetic_energy": "F 100%", "motion": "bends MnF₆ groups"}, {"frequency_cm-1": 217, "symmetry": "Eu (⊥ c)", "relative_intensity": 0, "raman_active": false, "kinetic_energy": "F 100%", "motion": "bends MnF₆ groups"}, {"frequency_cm-1": 225, "symmetry": "B1u", "relative_intensity": null, "raman_active": false, "kinetic_energy": "F 100%", "motion": "bends MnF₆ groups"}, {"frequency_cm-1": 230, "symmetry": "A2u (∥ c)", "relative_intensity": 0, "raman_active": false, "kinetic_energy": "F 100%", "motion": "bends MnF₆ groups"}, {"frequency_cm-1": 289, "symmetry": "B1g", "relative_intensity": null, "raman_active": true, "kinetic_energy": "F 100%", "motion": "bends MnF₆ groups"}, {"frequency_cm-1": 290, "symmetry": "B2g", "relative_intensity": null, "raman_active": true, "kinetic_energy": "F 100%", "motion": "bends MnF₆ groups"}, {"frequency_cm-1": 290, "symmetry": "Eg", "relative_intensity": null, "raman_active": true, "kinetic_energy": "F 100%", "motion": "bends MnF₆ groups"}, {"frequency_cm-1": 291, "symmetry": "A1g", "relative_intensity": null, "raman_active": true, "kinetic_energy": "F 100%", "motion": "bends MnF₆ groups"}, {"frequency_cm-1": 298, "symmetry": "A2g", "relative_intensity": null, "raman_active": false, "kinetic_energy": "F 100%", "motion": "bends MnF₆ groups"}, {"frequency_cm-1": 321, "symmetry": "Eu (⊥ c)", "relative_intensity": 0, "raman_active": false, "kinetic_energy": "F 80%, Mn 20%", "motion": "bends MnF₆ groups"}, {"frequency_cm-1": 327, "symmetry": "Eu (⊥ c)", "relative_intensity": 3, "raman_active": false, "kinetic_energy": "F 79%, Mn 21%", "motion": "bends MnF₆ groups"}, {"frequency_cm-1": 333, "symmetry": "A2u (∥ c)", "relative_intensity": 2, "raman_active": false, "kinetic_energy": "F 77%, Mn 23%", "motion": "bends MnF₆ groups"}, {"frequency_cm-1": 333, "symmetry": "B1u", "relative_intensity": null, "raman_active": false, "kinetic_energy": "F 77%, Mn 22%", "motion": "bends MnF₆ groups"}, {"frequency_cm-1": 501, "symmetry": "Eg", "relative_intensity": null, "raman_active": true, "kinetic_energy": "F 100%", "motion": "stretches Mn–F antisymmetrically"}, {"frequency_cm-1": 503, "symmetry": "A1g", "relative_intensity": null, "raman_active": true, "kinetic_energy": "F 100%", "motion": "stretches Mn–F antisymmetrically"}, {"frequency_cm-1": 511, "symmetry": "B2g", "relative_intensity": null, "raman_active": true, "kinetic_energy": "F 100%", "motion": "stretches Mn–F antisymmetrically"}, {"frequency_cm-1": 593, "symmetry": "B2g", "relative_intensity": null, "raman_active": true, "kinetic_energy": "F 100%", "motion": "stretches Mn–F symmetrically"}, {"frequency_cm-1": 593, "symmetry": "A1g", "relative_intensity": null, "raman_active": true, "kinetic_energy": "F 100%", "motion": "stretches Mn–F symmetrically"}, {"frequency_cm-1": 604, "symmetry": "Eu (⊥ c)", "relative_intensity": 100, "raman_active": false, "kinetic_energy": "F 53%, Mn 47%", "motion": "stretches Mn–F antisymmetrically"}, {"frequency_cm-1": 607, "symmetry": "A2u (∥ c)", "relative_intensity": 59, "raman_active": false, "kinetic_energy": "F 53%, Mn 47%", "motion": "stretches Mn–F antisymmetrically"}, {"frequency_cm-1": 609, "symmetry": "B1u", "relative_intensity": null, "raman_active": false, "kinetic_energy": "F 53%, Mn 47%", "motion": "stretches Mn–F antisymmetrically"}, {"frequency_cm-1": 639, "symmetry": "Eu (⊥ c)", "relative_intensity": 0, "raman_active": false, "kinetic_energy": "F 54%, Mn 46%", "motion": "stretches Mn–F antisymmetrically"}]}, "ground_state": {"method": "r²SCAN+U", "program": "dft", "energy_above_hull_meV_per_atom": 0, "magnetic_order": "ferromagnetic", "kind_of_order_is_decided_in_this_method": false}, "notes_on_the_results": {"notes": ["The Born charges, as means over directions and each element's atoms, are 1.36 for Cs, 3.51 for Mn and −1.09 for F. A line's dipole needn't follow from the mean Born charges, since their principal values run from −1.89 to −0.64 for F.", "The remaining notes are on the crystal's structure and ground state.", "The magnetic order is undecided, since the lowest states are too close to rank with confidence."]}, "run_times": {"this_property": ["r²SCAN+U finite-difference Γ-point phonons with their ground state (22 atoms, 54 k-points, spin-polarised): 3.5 min on 16 vCPUs (AMD EPYC).", "r²SCAN+U single point with Berry-phase polarisation, 17 runs (22 atoms, 80 k-points, spin-polarised): 11 to 38 s each on 16 vCPUs, summing to 6.9 min.", "HSE06 single point (22 atoms, 3×3×3 k-mesh, spin-polarised): 34 s on 16 vCPUs (AMD EPYC).", "HSE06 DFPT permittivity and Born charges with their ground state (22 atoms, 3×3×3 k-mesh, further k-points of its own for the field's response, spin-polarised): 5.6 min on 32 vCPUs (Intel Xeon).", "Together these used 5.9 vCPU-hours."]}}